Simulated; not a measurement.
{"formula": "Na2Au2ThTe4", "space_group": "C2/m", "property": "spin–orbit splittings at the band edges", "method": {"name": "r²SCAN with spin–orbit coupling", "program": "dft", "known_error": "In our tests on 11 semiconductors with no atom heavier than tellurium, r²SCAN's split-off energies were typically 5% under the measured ones (in Carrier and Wei, arXiv:cond-mat/0403409), while its gaps are usually too narrow, and its spin splittings have had only one test against measurement (Sakano et al., arXiv:1205.3005)."}, "notes": ["The bands, and so the gap, were made self-consistent with spin–orbit coupling, with no atom moved.", "The crystal has an inversion, which with time reversal keeps every level twofold, so no band's spins are split.", "The remaining notes are on the crystal's structure and ground state.", "Without spin–orbit coupling, a narrow gap in r²SCAN+rVV10 of a compound of Sb, Te, Hg or Tl can be too wide as well as too narrow."], "values": {"r²SCAN_gap_without_the_coupling_eV": 0.35, "r²SCAN_gap_with_the_coupling_eV": 0.31, "valence_top_at": "Γ", "conduction_bottom_at": "Γ", "valence_spin_splitting_meV": 0, "valence_spin_splitting_coefficient_α_eV_Å": 0, "conduction_spin_splitting_meV": 0, "conduction_spin_splitting_coefficient_α_eV_Å": 0}, "structure": {"cell": {"a": 15.516, "b": 4.397, "c": 8.19, "beta": 112.93}, "sites": [["Na", "4i", 0.1296, 0, 0.5805], ["Au", "4i", 0.3174, 0, 0.9759], ["Th", "2a", 0, 0, 0], ["Te", "4i", 0.2143, 0, 0.245], ["Te", "4i", 0.4863, 0, 0.2627]], "relaxed_in": "r²SCAN+rVV10", "starting_structure": "a calculated one from the Alexandria database"}, "ground_state": {"method": "r²SCAN+rVV10", "program": "dft", "energy_above_hull_meV_per_atom": 58, "magnetic_order": "none"}, "notes_on_the_results": {"notes": ["Without the coupling, neither edge is a threefold level that lies clear of the other bands, so no split-off energy is given."]}, "run_times": {"this_property": ["r²SCAN single point, 2 runs (9 atoms): 17 s (36 k-points) and 37 s (160 k-points) on 4 vCPUs (Intel Xeon).", "r²SCAN single point with band energies (9 atoms, 96 k-points, bands at 157 k-points): 6 s on 16 vCPUs (AMD EPYC).", "r²SCAN single point with band energies (9 atoms, 96 k-points, bands at 5 k-points): 23 s on 4 vCPUs (Intel Xeon).", "r²SCAN+SOC single point with band energies (9 atoms, 60 k-points, with a search for the band edges over many further k-points): 18 s on 16 vCPUs (Intel Xeon).", "Together these used 12 vCPU-minutes."]}}